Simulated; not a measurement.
{"property": "adsorption energy", "adsorbate": "O2", "adsorbate_name": "oxygen", "adsorbate_formula": "O2", "surface": "bare α-MoO₃(010)", "series": ["Adsorption of oxidants on bare α-MoO₃(010), changing the oxidant", "Adsorption of O2 on bare oxides, changing the oxide"], "definition": "The energy of the slab with one adsorbate, less those of the relaxed clean slab and the free adsorbate, so that a negative one means binding. It has no zero-point, thermal or spin–orbit term.", "method": "Plane-wave PAW DFT, with a dipole correction and Gaussian smearing of 0.01 eV, extrapolated to none. r²SCAN+rVV10 relaxed the slabs at a cutoff of 570 eV with a shifted 2×2 mesh. rev-vdW-DF2, RPBE-D3, HSE06-D3 and ωB97M-V are self-consistent single points on those structures, at 510 eV (570 for ωB97M-V). D3 is the dftd3 library's, with zero damping for RPBE and Becke–Johnson damping for HSE06. The free adsorbate is in a box, at Γ. The DFT code's cutoffs are the middle of a smooth edge, and its single points have its search for lower electronic states. Its runs with the adsorbate are spin-polarised, with a free moment.", "slab": "The slab was cut from the bulk crystal, with one double layer of octahedra, of which the lower Mo and two in three of their O are held. Its cell has 54 O and 18 Mo, and one adsorbate on one side, which is 0.77 per nm².", "search": "The learned potential PET-MAD with D3 proposed poses from 80 starts and 24 further moves. DFT took a few steps in 21 trials, starting with 0 or 2 unpaired electrons, and went on to relax 5. The search was for the whole molecule, and didn't look for its reactions, whose products may lie much lower. Starts were put in contact, so a barrier may lie between the gas and a structure here.", "known_errors": "Against 25 measured energies of small molecules on bare MgO, TiO₂ and ZnO, r²SCAN+rVV10 passed our check. It missed them by 0.12 eV on average (20% of their mean), always binding too strongly, and changes between like cases by 0.08 eV (23%). The other methods' errors in the energies were 9% in rev-vdW-DF2, 17% in RPBE-D3, 24% in HSE06-D3 and 19% in ωB97M-V. None of those adsorbates was a radical or a reactive fragment, so this case counts as unchecked. In 76 adsorptions of molecules on silicon and, less often, its oxide and nitride, mostly weak ones, the mean differences from our values corrected to CCSD(T) were 8% (0.05 eV) for r²SCAN+rVV10, 10% for rev-vdW-DF2, 12% for ωB97M-V, 15% for RPBE-D3 and 17% for HSE06-D3. In 70 random cases, two searches that were at least as thorough as this one differed by over 0.05 eV in five (by up to 1.2 eV, or about 50%), and in a sixth only one of them found a minimum with the molecule whole. So a lower structure is missed in a few per cent or more. In 25 cases, 1.3 to 2 times the area moved the energy by 0.02 eV on average (1%), and 0.19 at most. In 27 cases on nine crystalline faces, a slab half as thick again moved it by 0.01 eV on average (1%) and 0.08 at most, but on rutile TiO₂(110) the thickness moved it by up to 0.3 eV (12%).", "notes": ["The face's indices are those of the setting Pbnm. The slab is one sheet, which is too thin for a step that removes Mo."], "adsorption_energy_eV": {"r²SCAN+rVV10": -0.14, "rev-vdW-DF2": -0.08, "RPBE-D3": -0.06, "HSE06-D3": -0.07, "ωB97M-V": -0.12}, "agreement": "The 5 functionals agree on the sign. They span 0.08 eV, or 57% of r²SCAN+rVV10's value.", "in_r²SCAN+rVV10": {"geometry": {"about": "A bond here is a distance within 0.4 Å of the sum of two covalent radii, or 0.3 Å with H.", "binding": "No atom of it is within bonding distance of the surface, and it has no ordinary hydrogen bond.", "pair_that_comes_nearest_to_a_bond_ang": {"adsorbate O to surface Mo": 3.67}, "height_of_its_lowest_O_over_the_outermost_O_ang": 0.97, "its_most_changed_bonds_free_and_adsorbed_ang": {"O–O": [[1.205, 1.204]]}, "largest_move_in_the_slab_but_for_H_ang": {"O": 0.06}, "shortest_distance_to_its_periodic_images_ang": 10.59}, "parts_of_the_energy_eV": {"straining_the_slab": 0.01, "straining_the_adsorbate": 0.0, "joining_the_two_in_those_shapes": -0.15}, "rVV10's_term_within_the_whole_eV": -0.1, "bader_charges_e": {"net_on_the_adsorbate's_atoms": 0.0}, "dipole_of_the_free_adsorbate_debye": 0.0, "shift_of_the_vacuum_level_on_adsorption_eV": -0.05, "moments_muB": {"free_adsorbate": 2.0, "clean_slab": 0.0, "slab_with_the_adsorbate": 2.0, "of_which_on_the_adsorbate_by_hirshfeld": 1.97}, "vibrations": {"about": "Harmonic and unscaled. The slab is fixed. Modes against the surface are rough, and those under 100 cm⁻¹ aren't listed.", "free_per_cm": [1627], "adsorbed_per_cm": [1626, 104], "change_of_zero_point_energy_on_adsorption_eV": 0.02}, "structure": {"about": "In Å, from the slab's nearest atom, with z along the outward normal.", "cell_ang": [[11.036, 0.0, 0.0], [0.0, 11.71, 0.0], [0.0, 0.0, 23.0]], "adsorbate": ["O -1.87 -1.97 0.96", "O -2.37 -2.03 2.05"], "nearest_atoms_of_the_slab": ["O 0.00 0.00 0.00", "O -3.77 -0.01 0.00", "O -0.01 -3.99 -0.01", "O -3.76 -3.99 -0.01", "O -0.04 -2.05 -1.85", "O -3.73 -2.05 -1.86", "O -1.88 -0.18 -2.18", "Mo -0.04 -3.79 -1.66", "Mo -3.73 -3.79 -1.66", "O -1.88 -4.08 -2.19", "Mo -0.04 0.12 -1.66", "Mo -3.73 0.12 -1.66"]}}, "orbital_levels_from_the_vacuum_eV": {"about": "A thin slab's edges differ from a thick crystal's, and may be those of either face. An empty level within 1.2 eV of the vacuum is left out.", "r²SCAN+rVV10": {"clean_slab_over_the_whole_zone": {"highest_filled": -8.9, "lowest_empty": -6.58}, "free_adsorbate": {"highest_filled": -7.38, "lowest_empty": -3.94}, "clean_slab_on_the_mesh": {"highest_filled": -9.01, "lowest_empty": -6.4}, "with_the_adsorbate_on_the_mesh": {"highest_filled": -7.7, "lowest_empty": -6.35, "shares_of_those_on_the_adsorbate": [0.98, 0.0]}}, "HSE06": {"clean_slab_over_the_whole_zone": {"highest_filled": -9.62, "lowest_empty": -6.35}, "free_adsorbate": {"highest_filled": -8.58, "lowest_empty": -3.29}, "clean_slab_on_the_mesh": {"highest_filled": -9.74, "lowest_empty": -6.15}, "with_the_adsorbate_on_the_mesh": {"highest_filled": -8.83, "lowest_empty": -6.1, "shares_of_those_on_the_adsorbate": [0.98, 0.0]}}}, "runs_below": "They are those on the slab with its adsorbate, and any that ran out of memory. The references' had like inputs, and are left out with their warnings. The first steps were stopped after six on purpose, which the DFT code can call a failure.", "run_times": ["search for poses with the learned potential PET-MAD-S 1.6.0 and D3 (74 atoms): 352 s on 16 vCPUs (Intel Xeon).", "r²SCAN+rVV10 first steps from several poses in the DFT code, 5 runs (74 atoms): 462 to 1,063 s each on 8 vCPUs (AMD EPYC, Intel Xeon).", "r²SCAN+rVV10 relaxation, 4 runs (74 atoms): 82 to 440 s each on 8 vCPUs (AMD EPYC).", "r²SCAN+rVV10 forces at displaced structures, for vibrations, in the DFT code (74 atoms): 867 s on 8 vCPUs (AMD EPYC).", "r²SCAN+rVV10 single point, 2 runs (74 atoms): 463 to 935 s each on 8 vCPUs (AMD EPYC, Intel Xeon).", "rev-vdW-DF2 and RPBE single points (74 atoms): 960 s on 8 vCPUs (Intel Xeon).", "HSE06 single point (74 atoms): 1,331 s on 16 vCPUs (AMD EPYC).", "ωB97M-V single point (74 atoms): 4,755 s on 16 vCPUs (AMD EPYC)."]}